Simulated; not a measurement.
{"formula": "Ta2Cr3B4", "space_group": "P2_1/c", "property": "plasma frequency and Fermi velocity", "method": {"name": "r²SCAN", "program": "The DFT code and BoltzTraP2 26.3.1", "known_error": "In our tests on 28 metals, its plasma frequencies missed the measured ones by 13% in the median and were mostly too high, most of all in the magnets Fe and FeSn, at 1.7 and 2.6 times the measured."}, "notes": ["BoltzTraP2 interpolated the bands from 2425 irreducible k-points. The sums over the Fermi surface are at 300 K, without spin–orbit coupling. The plasma frequency is Drude's, unscreened. All electrons are taken to have one mean free path λ, which isn't calculated. Correlations that make electrons heavier are left out."], "values": {"plasma_frequency_eV": 3.15, "rms_fermi_velocity_1e5_m_per_s": 2.83, "resistivity_times_mean_free_path_1e-16_ohm_m2": 14.9, "lowest_plasma_frequency_eV": 2.91, "highest_plasma_frequency_eV": 3.41, "resistivity_times_mean_free_path_along_best_axis_1e-16_ohm_m2": 13.0, "resistivity_times_mean_free_path_along_worst_axis_1e-16_ohm_m2": 17.1}, "structure": {"cell": {"a": 5.763, "b": 5.775, "c": 5.622, "beta": 108.16}, "sites": [["Ta", "4e", 0.3047, 0.1715, 0.4241], ["Cr", "2a", 0, 0, 0], ["Cr", "4e", 0.2489, 0.6798, 0.2512], ["B", "4e", 0.0006, 0.1145, 0.6167], ["B", "4e", 0.4261, 0.5351, 0.6231]], "relaxed_in": "r²SCAN", "starting_structure": "a calculated one from the Alexandria database"}, "ground_state": {"method": "r²SCAN", "program": "dft", "energy_above_hull_meV_per_atom": 0, "magnetic_order": "none"}, "notes_on_the_results": {"notes": ["The plasma frequency is 3.41 eV at 16° from [101], 3.11 along b and 2.91 at 15° from [10−1], with a root mean square of 3.15. On their own k-mesh, these sums have 0.47 states per eV and atom at the Fermi level.", "The resistivity times λ is 13.0 × 10⁻¹⁶ Ω m² at 15° from [101], 15.1 along b and 17.1 at 13° from [10−1], with a harmonic mean of 14.9."]}, "run_times": {"this_property": ["r²SCAN single point with band energies, 9 runs (18 atoms, 280 k-points): from 14 s (bands at 125 k-points) to 33 s (bands at 874 k-points) on 16 vCPUs (AMD EPYC), summing to 3.6 min.", "BoltzTraP2, band interpolation and Boltzmann transport, 4 runs (18 atoms): from 4 s (6 bands, 125 irreducible k-points) to 29 s (8 bands, 2,425 irreducible k-points) on 4 vCPUs (AMD EPYC), summing to 45 s.", "Together these used 60 vCPU-minutes."]}}